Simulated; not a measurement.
{"formula": "Sr3PdIrO6", "space_group": "C2/c", "property": "band gap", "method": {"name": "HSE06, without phonons or spin–orbit coupling", "program": "The DFT code (and the DFT code for the ground state's spin–orbit coupling)", "known_error": "In our one test on a magnet of a 4d or 5d metal HSE06's gap was about 2 eV wider than the measured one, and in 44 magnetic insulators of 3d metals it missed by 0.7 eV on average."}, "notes": ["Spin–orbit coupling, which is left out, may change this gap.", "An atomic sphere holds only a third to three quarters of a 4d or 5d ion's spin.", "Coordinates of k are in the reciprocal axes of the conventional cell.", "The remaining notes are on the crystal's structure and ground state.", "The magnetic orders were compared without spin–orbit coupling, which is strong on Ir, and can change which is lowest.", "r²SCAN can choose the wrong magnetic order, or give one to a crystal that really has none."], "caution": "Some of these results are doubtful; see the notes after them.", "values": {"band_gap_eV": 1.58, "gap_type": "direct", "valence_top_at": "zone-boundary point k = (0, 1, 0)", "conduction_bottom_at": "zone-boundary point k = (0, 1, 0)", "least_direct_gap_eV": 1.58, "band_gap_with_spin_orbit_eV": null, "sizes_of_the_largest_moments_within_atomic_spheres_μB": {"Ir": 0.51}}, "structure": {"cell": {"a": 9.442, "b": 9.793, "c": 6.757, "beta": 90.35}, "sites": [["Sr", "4e", 0, 0.5978, 0.25], ["Sr", "8f", 0.1843, 0.0763, 0.6249], ["Pd", "4e", 0, 0.1804, 0.25], ["Ir", "4c", 0.25, 0.25, 0], ["O", "8f", 0.0564, 0.1652, 0.9584], ["O", "8f", 0.153, 0.4269, 0.0658], ["O", "8f", 0.2163, 0.1801, 0.2812]], "relaxed_in": "r²SCAN", "starting_structure": "a guess, made by putting other elements into another crystal's structure, and relaxing or resizing it with learned potentials"}, "ground_state": {"method": "r²SCAN", "program": "The DFT code, and the DFT code for spin–orbit coupling, in r²SCAN's locally collinear form", "energy_above_hull_meV_per_atom": 7, "band_gap_eV": 0.32, "band_gap_with_spin_orbit_eV": 0.32, "magnetic_order": "antiferromagnetic"}, "notes_on_the_results": {"notes": ["The conduction bands are as low at the zone-boundary point k = (0.5, 0.5, −0.5), to within 0.01 eV.", "HSE06 can hold up moments and open a false gap in a compound of a 4d or 5d metal that is really a metal, as many ruthenates and molybdates are.", "HSE06 with spin–orbit coupling isn't set up here for magnets. The change that the coupling makes in r²SCAN would leave a gap of 1.57 eV, but what it does to this partly filled shell there needn't hold in HSE06.", "The remaining notes are on the crystal's structure and ground state.", "Spin–orbit coupling takes the ground state's largest spin moment from 0.46 to 0.25 μB.", "The two runs' gaps are 0.32 eV with the coupling and 0.33 eV without it. The gap with the coupling is given as it stands, so its difference from the ground state's own gap includes the change of PAW data. With the coupling, single spins ended up to 30° from their starting order and axis, so its changes include that.", "With spin–orbit coupling, Ir's spin density can point many ways within each atom, and r²SCAN has no unique form for that. The run with it takes the locally collinear form, which follows the spin's direction at each point. The gap and Ir's spin can depend strongly on that choice, and on the code. The projected form, which is the DFT code's default and takes only the spin along one axis, tends to give narrower gaps, and the multicollinear form wider ones. None is known to be the most accurate."]}, "run_times": {"this_property": ["HSE06 single point with band energies (22 atoms, 3×3×3 k-mesh, bands at 5 k-points, spin-polarised): 66 s on 16 vCPUs (AMD EPYC)."]}}